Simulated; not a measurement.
{"formula": "NbSe2Cl2", "space_group": "P-1", "property": "infrared spectrum", "method": {"name": "r²SCAN+rVV10, from the harmonic vibrations at Γ and the Born charges, with the response to a field in r²SCAN", "program": "dft", "known_error": "In our tests of r²SCAN on 200 measured infrared and Raman lines of 41 crystals, half of the frequencies were within 1.6% and nine in ten within 7%, soft ones worst, but no intensity was compared with a measurement."}, "notes": ["By symmetry, the optical modes are 15Ag, seen in Raman spectra alone; and 12Au, seen in infrared spectra alone.", "Only a few kinds of bond are examined in naming a mode's motion, so it may also stretch others.", "The lines are at their harmonic, transverse frequencies. Stability away from Γ wasn't calculated. Intensities are areas, averaged over directions and for a mole of the formula as it's written. A relative one has the largest as 100, and is null where symmetry forbids the line. Only the main shares of the kinetic energy are given.", "The remaining notes are on the crystal's structure and ground state.", "The gap in r²SCAN+rVV10 is typically 20 to 30% too narrow, by our tests."], "values": {"infrared_active_lines": 12, "strongest_line_cm-1": 274, "its_intensity_km_per_mol": 215, "total_intensity_km_per_mol": 520, "highest_polar_longitudinal_frequency_cm-1": 355, "lines": [{"frequency_cm-1": 72, "symmetry": "Ag", "relative_intensity": null, "raman_active": true, "kinetic_energy": "Se 89%", "motion": "shifts Se₂ groups"}, {"frequency_cm-1": 86, "symmetry": "Au", "relative_intensity": 0, "raman_active": false, "kinetic_energy": "Se 72%"}, {"frequency_cm-1": 97, "symmetry": "Ag", "relative_intensity": null, "raman_active": true, "kinetic_energy": "Se 77%, Nb 18%", "motion": "turns Se₂ groups"}, {"frequency_cm-1": 110, "symmetry": "Ag", "relative_intensity": null, "raman_active": true, "kinetic_energy": "Se 82%", "motion": "shifts Se₂ groups"}, {"frequency_cm-1": 134, "symmetry": "Ag", "relative_intensity": null, "raman_active": true, "kinetic_energy": "Cl 82%, Se 17%"}, {"frequency_cm-1": 135, "symmetry": "Au", "relative_intensity": 0, "raman_active": false, "kinetic_energy": "Se 89%", "motion": "turns Se₂ groups"}, {"frequency_cm-1": 144, "symmetry": "Au", "relative_intensity": 10, "raman_active": false, "kinetic_energy": "Cl 70%, Se 26%"}, {"frequency_cm-1": 154, "symmetry": "Ag", "relative_intensity": null, "raman_active": true, "kinetic_energy": "Se 78%", "motion": "shifts Se₂ groups"}, {"frequency_cm-1": 162, "symmetry": "Ag", "relative_intensity": null, "raman_active": true, "kinetic_energy": "Cl 84%"}, {"frequency_cm-1": 170, "symmetry": "Au", "relative_intensity": 2, "raman_active": false, "kinetic_energy": "Cl 86%"}, {"frequency_cm-1": 177, "symmetry": "Au", "relative_intensity": 5, "raman_active": false, "kinetic_energy": "Cl 63%, Se 36%"}, {"frequency_cm-1": 180, "symmetry": "Ag", "relative_intensity": null, "raman_active": true, "kinetic_energy": "Se 91%", "motion": "stretches Nb–Se"}, {"frequency_cm-1": 199, "symmetry": "Au", "relative_intensity": 9, "raman_active": false, "kinetic_energy": "Cl 70%, Se 30%"}, {"frequency_cm-1": 215, "symmetry": "Au", "relative_intensity": 56, "raman_active": false, "kinetic_energy": "Cl 91%", "motion": "stretches Nb–Cl"}, {"frequency_cm-1": 216, "symmetry": "Ag", "relative_intensity": null, "raman_active": true, "kinetic_energy": "Cl 92%", "motion": "stretches Nb–Cl"}, {"frequency_cm-1": 221, "symmetry": "Ag", "relative_intensity": null, "raman_active": true, "kinetic_energy": "Cl 44%, Nb 44%"}, {"frequency_cm-1": 231, "symmetry": "Au", "relative_intensity": 2, "raman_active": false, "kinetic_energy": "Nb 40%, Cl 32%, Se 27%", "motion": "stretches Nb–Se"}, {"frequency_cm-1": 244, "symmetry": "Ag", "relative_intensity": null, "raman_active": true, "kinetic_energy": "Cl 86%"}, {"frequency_cm-1": 249, "symmetry": "Ag", "relative_intensity": null, "raman_active": true, "kinetic_energy": "Cl 60%, Nb 28%"}, {"frequency_cm-1": 257, "symmetry": "Au", "relative_intensity": 42, "raman_active": false, "kinetic_energy": "Nb 54%, Se 38%", "motion": "stretches Nb–Se"}, {"frequency_cm-1": 266, "symmetry": "Ag", "relative_intensity": null, "raman_active": true, "kinetic_energy": "Nb 51%, Cl 41%", "motion": "stretches Nb–Cl and Nb–Se"}, {"frequency_cm-1": 274, "symmetry": "Au", "relative_intensity": 100, "raman_active": false, "kinetic_energy": "Cl 71%, Nb 29%", "motion": "stretches Nb–Cl"}, {"frequency_cm-1": 279, "symmetry": "Ag", "relative_intensity": null, "raman_active": true, "kinetic_energy": "Nb 55%, Cl 37%", "motion": "stretches Nb–Cl"}, {"frequency_cm-1": 280, "symmetry": "Ag", "relative_intensity": null, "raman_active": true, "kinetic_energy": "Nb 59%, Cl 30%", "motion": "stretches Nb–Se and Nb–Cl"}, {"frequency_cm-1": 295, "symmetry": "Au", "relative_intensity": 5, "raman_active": false, "kinetic_energy": "Nb 51%, Se 34%"}, {"frequency_cm-1": 348, "symmetry": "Ag", "relative_intensity": null, "raman_active": true, "kinetic_energy": "Se 90%", "motion": "stretches Se–Se"}, {"frequency_cm-1": 353, "symmetry": "Au", "relative_intensity": 10, "raman_active": false, "kinetic_energy": "Se 80%, Nb 18%", "motion": "stretches Se–Se"}]}, "structure": {"cell": {"a": 6.346, "b": 6.54, "c": 7.294, "alpha": 66.94, "beta": 68.6, "gamma": 60.99}, "sites": [["Nb", "2i", 0.128, 0.2427, -0.0001], ["Se", "2i", 0.0837, 0.6048, 0.6672], ["Se", "2i", 0.2684, 0.4539, 0.1455], ["Cl", "2i", 0.1594, 0.9871, 0.7836], ["Cl", "2i", 0.4229, 0.8534, 0.2175]], "relaxed_in": "r²SCAN+rVV10", "starting_structure": "a measured one from the Crystallography Open Database"}, "ground_state": {"method": "r²SCAN+rVV10", "program": "dft", "energy_above_hull_meV_per_atom": 0, "magnetic_order": "none"}, "notes_on_the_results": {"notes": ["The Born charges, as means over directions and each element's atoms, are 2.23 for Nb, 0.04 for Se and −1.15 for Cl. A line's dipole needn't follow from the mean Born charges, since their principal values run from 1.06 to 2.91 for Nb, from −0.44 to 0.33 for Se and from −2.32 to −0.33 for Cl."]}, "run_times": {"this_property": ["r²SCAN+rVV10 finite-difference Γ-point phonons with their ground state (10 atoms, 100 k-points): 2.9 min on 16 vCPUs (Intel Xeon).", "r²SCAN DFPT permittivity and Born charges with their ground state (10 atoms, 100 k-points, further k-points of its own for the field's response): 3.0 min on 4 vCPUs (Intel Xeon 6975P-C).", "Together these used 58 vCPU-minutes."]}}